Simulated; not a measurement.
{"step": "SiH2Cl2* → SiH2Cl* + Cl*", "covered_by": "Si*, 12 in the cell, or 8.8 a nm²", "face": "C54-TiSi₂(111)", "about": "Part of a network of reactions for the thermal atomic layer deposition of TiSi2 on itself. The slab was cut from the crystal at rev-vdW-DF2's lattice (a = 4.805, b = 8.267, c = 8.541 Å), and is 6.9 Å thick, with its lowest 42% of atoms held and Si outermost. In rev-vdW-DF2 it had the lowest surface energy of 26 endings of 9 low-index faces that aren't polar, each in its smallest cell, at chemical potentials midway between those of the film's equilibria with its two neighbouring solids. In rev-vdW-DF2's tests of this slab with Cl, CO and an adatom, a finer k-mesh than the energies' moved an energy of adsorption by up to 0.01 eV (1.1%), a wider cell (where the site was the same) by 0.006 eV (0.5%), and more held layers by 0.04 eV (3.5%), where the percentages are of those energies' mean size. The film is taken to be this form of the crystal, though it may grow in another, or be amorphous.", "method": "Plane-wave PAW DFT in our DFT code. rev-vdW-DF2 made the structures and vibrations, from starts that learned potentials proposed, and r²SCAN+rVV10, optB88-vdW and RPBE are single points on those structures. optB88-vdW is close kin to rev-vdW-DF2, so their agreement shows little. RPBE has no dispersion, so it binds large fragments too weakly, to the slab and to each other. A star marks what is adsorbed. Energies are electronic, with no zero-point energy unless they say so. PET-MAD ran with D3 dispersion. The slab is Ti24Si48, with its lowest 30 atoms held, in a cell of 1.36 nm² by 27.5 Å, with a dipole correction. Its k-mesh is 2×2 shifted for structures and 3×3 for energies, which are extrapolated from a Gaussian smearing of 0.2 eV. Each energy had a search for lower electronic states. rev-vdW-DF2's also tested for a magnet, and the other methods have spin only where it found one. In a bond or a structure the slab's atoms are marked (s) and the layer's (l), and z is from the slab's highest atom under the layer alone. Atoms count as bonded within 1.22 times the sum of their covalent radii plus 0.1 Å, and hollows of different stacking aren't told apart. Wavenumbers are with the slab held still, so by the reduced mass the stretch of a bond to one of its atoms is too low, by up to about half where that atom is much the lighter. The layer is held still too, so the stretch of a heavy atom's bond to one of its light atoms can be several times too low. The layer serves as the surface. Its atoms stay near their places in the lowest arrangement found in which all touch the slab, and none of the slab's moves by over about 1.8 Å. Each energy is taken against that layer alone. Whatever the equation names is added to the whole layer. Whether such a layer would form, or last at a process's temperature, isn't tested here. Each reactant and product is at its lowest found, in a cell of its own with the whole layer. But SiH2Cl2* was sought by landing the free molecule, so a lower form may lie behind a barrier. A path may pass through such a form, and the values still count from the given one.", "the_layer_alone_in_rev-vdW-DF2": {"copies_by_their_bonds": {"Si to 4 Si and 2 Ti": 6, "Si to 2 Si and 1 Ti": 6}, "contacts_of_bonding_length_between_copies": {"Si–Si": 12}, "it_rebuilds_the_face": "It moves atoms of the slab by up to about 1.2 Å."}, "search": "The learned potential PET-MAD began 18 scans and 40 guesses with the bonds half made, and refined the lowest. DFT tried 3 of its lowest paths, and a lower one may exist. Moves between sites are taken to be faster than the step.", "known_errors": ["Against 15 barriers of small molecules on Ru, Rh, Ir and NiAl, derived from measurements (three are those of functionals that match molecular beams, one of them RPBE), the mean absolute error was 0.41 eV (46% of the mean size) in rev-vdW-DF2, 0.50 (55%) in r²SCAN+rVV10, 0.35 (39%) in optB88-vdW and 0.16 (18%) in RPBE. On average rev-vdW-DF2 put the 7 from the gas 0.56 eV (77%) too low, the 5 splittings on the surface 0.29 eV (31%) too low and the 3 recombinations 0.28 eV (22%) too high. In rev-vdW-DF2, 29 differences between them of over 0.2 eV (0.87 on average) were 58% off, and 86% had the right sign. So rev-vdW-DF2 missed our pass mark (0.2 eV and 25%, with differences under 50% off and 85% right in sign). RPBE met it. Trends between faces are barely tested. No measured case had a halogen, a precursor or a large ligand, or was on Mo or a silicide.", "That check is of clean faces. Among spectators only two values were checked, water's binding among O on Ru and CO's barrier to burning among O on Rh (with 0.44 of a layer, against the measured 0.5), and the mean absolute error was 0.18 eV (20% of the mean size) in rev-vdW-DF2, 0.33 (37%) in r²SCAN+rVV10, 0.18 (21%) in optB88-vdW and 0.27 (30%) in RPBE. These are too few for a pass.", "A lower arrangement may exist. A fragment that is no step's reactant has seldom had such a start.", "Of 161 random states and tops on covered faces, a search twice as long from another seed found one lower by over 0.1 eV for 29 (18%), by 1.12 eV at most, and only a higher one for 25. It found one for 1 of the 2 that had none.", "In 14 random cases with no spin in the narrower cells, VASP's r²SCAN+rVV10 gave the saddles' heights over their two ends within 0.008 eV of this program's on average (1.0% of their mean size), and 0.04 eV at worst."], "outcome": "The top is a saddle that was converged on DFT's forces, with a negative curvature along its mode. DFT relaxations from its two sides gave the structures before and after it. Those could stop at 0.05 eV/Å, so either may be a shelf and no true minimum.", "top_above_the_reactants_eV": {"covered": {"rev-vdW-DF2": 0.8, "r²SCAN+rVV10": 0.86, "optB88-vdW": 0.89, "RPBE": 0.99, "range": "0.19 eV, 21% of their mean size (0.09 eV without RPBE)"}}, "top_above_the_free_molecule_eV": {"covered": {"rev-vdW-DF2": 0.44, "r²SCAN+rVV10": 0.5, "optB88-vdW": 0.44, "RPBE": 1.2, "range": "0.76 eV, 118% of their mean size (0.06 eV without RPBE)", "signs": "agree"}}, "top_above_the_products_eV": {"covered": {"rev-vdW-DF2": 1.22, "r²SCAN+rVV10": 1.39, "optB88-vdW": 1.25, "RPBE": 1.37, "range": "0.17 eV, 13% of their mean size (0.17 eV without RPBE)"}}, "reaction_energy_eV": {"covered": {"rev-vdW-DF2": -0.42, "r²SCAN+rVV10": -0.53, "optB88-vdW": -0.36, "RPBE": -0.38, "range": "0.17 eV, 40% of their mean size (0.17 eV without RPBE)", "signs": "agree"}, "clean": {"rev-vdW-DF2": -0.31, "r²SCAN+rVV10": -0.25, "optB88-vdW": -0.33, "RPBE": -0.28}}, "rates": {"about": "By transition-state theory, at kT/h over the highest in free energy of the top and the two sides, with no tunnelling, diffusion or count of equivalent paths. Where two fragments meet, a constant is per site, and is to be multiplied by both coverages. The adsorbate's atoms vibrate harmonically on a rigid slab, with imaginary modes and those under 50 cm⁻¹ raised to that, which understates the entropy of what is loosely bound. They leave out the layer's own vibrations and the entropy of its arrangements.", "°C": [200, 300, 400], "forward": {"rev-vdW-DF2_zero_point_change_to_the_top_eV": -0.03, "rev-vdW-DF2_prefactor_over_the_top_at_300_°C_per_s": "7.2e+11", "log10_rate_constant_per_s": {"rev-vdW-DF2": [3.6, 5.1, 6.1], "r²SCAN+rVV10": [3.0, 4.6, 5.7], "optB88-vdW": [2.7, 4.3, 5.5], "RPBE": [1.7, 3.5, 4.7], "range": [1.9, 1.6, 1.4], "range_without_RPBE": [0.9, 0.8, 0.6]}}, "backward": {"rev-vdW-DF2_zero_point_change_to_the_top_eV": -0.01, "rev-vdW-DF2_prefactor_over_the_top_at_300_°C_per_s": "1.8e+12", "log10_rate_constant_per_s": {"rev-vdW-DF2": [-0.7, 1.6, 3.2], "r²SCAN+rVV10": [-2.4, 0.2, 2.0], "optB88-vdW": [-1.0, 1.3, 3.0], "RPBE": [-2.2, 0.3, 2.1], "range": [1.7, 1.4, 1.2], "range_without_RPBE": [1.7, 1.4, 1.2]}}, "from_the_gas": {"about": "Of an ideal gas that is trapped at every collision, and then either leaves or takes this step, on 15 sites a nm².", "collisions_per_site_and_s_at_10_Pa": [8000.0, 7300.0, 6700.0], "log10_chance_per_collision": {"rev-vdW-DF2": [-8.7, -7.7, -7.0], "r²SCAN+rVV10": [-9.4, -8.3, -7.5], "optB88-vdW": [-8.7, -7.7, -7.0], "RPBE": [-16.8, -14.4, -12.7], "range": [8.1, 6.7, 5.7], "range_without_RPBE": [0.7, 0.6, 0.5]}}}, "in_rev-vdW-DF2": {"apart": {"SiH2Cl2*": "no bond to the slab", "Cl*": "Cl to 1 Si", "SiH2Cl*": "Si to 1 Si"}, "along_the_path": {"before": {"eV_against_the_top_on_the_structures_mesh": -0.77, "parting_Cl1–Si2_Å": 2.06, "bonded": "no bond to the slab"}, "top": {"eV_against_the_top_on_the_structures_mesh": 0.0, "parting_Cl1–Si2_Å": 2.38, "bonded": "Cl to 1 Si; Si to 1 Si"}, "after": {"eV_against_the_top_on_the_structures_mesh": -1.2, "parting_Cl1–Si2_Å": 5.2, "bonded": "Cl to 1 Si; Si to 1 Si"}}, "at_the_top": {"bonds_to_the_slab_Å": {"Cl1–Si(l)": [2.49], "Si2–Si(l)": [2.75]}, "own_bonds_Å": {"Cl1–Si2": 2.38, "Si2–H3": 1.49, "Si2–H4": 1.48, "Si2–Cl5": 2.05}, "bader_charge_e": -0.18, "bader_charges_e": {"Cl1": -0.64, "Si2": 2.43, "H3": -0.63, "H4": -0.61, "Cl5": -0.74}, "work_function_eV": {"the_layer_alone": 5.03, "with_it": 5.03}, "wavenumbers_cm-1": "202i 28 48 61 87 142 178 215 525 587 682 720 822 2057 2212", "structure_Å": "Cl1 0.00 0.00 3.42; Si2 -1.53 1.76 2.94; H3 -1.84 1.00 1.70; H4 -0.52 2.78 3.29; Cl5 -2.93 1.49 4.42; Si(l) 0.29 -0.36 0.98; Si(l) -2.74 3.46 1.16"}}, "notes": ["SiH2Cl2* is bound differently on the clean face (Si to 2 Si and 1 Ti; H to 1 Si and 1 Ti), so the two faces' values are of unlike states.", "SiH2Cl2* is taken as it lands from the gas, with no full bond from its Si to the slab. A form with one may be much lower, and may be the one in which it lands on another face.", "The clean face's top is no saddle.", "The two faces' tops are bound in unlike ways, so their difference includes a change of path.", "In RPBE the reactant lies above the free molecule at this structure, so barriers and rates from that state mean little there."], "doubts": ["Some of these results are doubtful; see the notes after them."], "notes_on_the_results": {"doubts": ["In rev-vdW-DF2 2 of 5 starts of SiH2Cl2* on the clean face didn't stay as they were. The lowest of those became SiHCl2* + H*, 0.19 eV below the given state, which may be short-lived."]}, "run_times": ["a search for a fragment's layers with the learned potential PET-MAD (102 atoms): 2,171 s on 16 vCPUs (AMD EPYC).", "anneals by molecular dynamics, and relaxations with a learned potential, and not DFT (84 atoms): 143 s on one shared H100.", "relaxations with a learned potential, and not DFT (84 atoms): 1 s on one shared H100.", "rev-vdW-DF2 relaxation of a slab in our DFT code, 2 runs (84 atoms): 62 to 68 s each on 16 vCPUs (AMD EPYC).", "rev-vdW-DF2 single point on a slab in our DFT code, with a search for lower electronic states, 4 runs (84 to 89 atoms): 19 to 534 s each on 16 vCPUs (AMD EPYC, Intel Xeon).", "a search for a fragment's poses with the learned potential PET-MAD (89 atoms): 525 s on 16 vCPUs (AMD EPYC).", "a search for a step's saddles with the learned potential PET-MAD (89 atoms): 2,300 s on 16 vCPUs (Intel Xeon).", "rev-vdW-DF2 search for a saddle and its ends in our DFT code, with the learned potential PET-MAD choosing the steps (89 atoms): 908 s on 16 vCPUs (AMD EPYC).", "r²SCAN+rVV10 single point on a slab in our DFT code, with a search for lower electronic states, 2 runs (84 to 89 atoms): 137 to 252 s each on 16 vCPUs (AMD EPYC, Intel Xeon).", "optB88-vdW single point on a slab in our DFT code, with a search for lower electronic states, 2 runs (84 to 89 atoms): 48 to 99 s each on 16 vCPUs (AMD EPYC, Intel Xeon).", "RPBE single point on a slab in our DFT code, with a search for lower electronic states, 2 runs (84 to 89 atoms): 35 to 47 s each on 16 vCPUs (AMD EPYC, Intel Xeon).", "rev-vdW-DF2 force constants of an adsorbate by finite differences in our DFT code (89 atoms): 1,002 s on 16 vCPUs (Intel Xeon)."]}